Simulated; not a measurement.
{"formula": "Ti2AlN", "space_group": "P6_3/mmc", "property": "dilute substitutional solute", "of": {"solute": "Cu"}, "method": {"name": "r²SCAN supercell, relaxed in a fixed cell and corrected for its strain", "program": "dft", "known_error": "In pure non-magnetic metals, plain r²SCAN missed 22 measured heats of solution by 0.13 eV on average and up to 0.5, 32 changes of volume by 0.6 Å³ and up to 3.8, with transition metals' the worst, and 18 bindings with a vacancy by 0.07 eV and up to 0.2, and all three heats at saturation were 0.3 to 0.7 eV too high; no compound was checked."}, "notes": ["One atom of Cu took the place of one of Al or Ti or N in a supercell of 96 atoms that repeats every 10.3 Å, and the atoms were relaxed in the fixed cell. Each of three unlike sites was calculated.", "No site between the atoms was calculated. Each relaxation kept its starting symmetry, so a lower form with less would have been missed. Zero-point motion and the entropy of vibrations are left out."], "values": {"replaces": "Al", "heat_of_solution_from_its_element_eV": 0.35, "chemical_potential_of_the_replaced_atom_for_that_heat_from_its_element_eV": -0.78, "heat_of_solution_at_saturation_eV": 0.51, "change_of_volume_Å3_per_solute_atom": -1.1}, "structure": {"cell": {"a": 2.976, "c": 13.622}, "sites": [["Ti", "4f", "1/3", "2/3", 0.5856], ["Al", "2c", "1/3", "2/3", 0.25], ["N", "2a", 0, 0, 0]], "relaxed_in": "r²SCAN", "starting_structure": "a calculated one from the Materials Project"}, "ground_state": {"method": "r²SCAN", "program": "dft", "energy_above_hull_meV_per_atom": 0, "magnetic_order": "none"}, "notes_on_the_results": {"notes": ["Its heat of solution on Al is 0.35 eV, counted from fcc Cu (space group Fm-3m). That is for the growth of the host that favours the solute most, with a chemical potential, counted from the element at 0 K, of −0.78 eV for Al, in equilibrium with solid Ti₂N from the Materials Project. It would be 2.10 eV on Ti and 3.59 eV on N, in the growth that favours each. So those differences aren't site preferences. In a growth in which the host is poorest in Al, the Cu prefers the site of Al to that of Ti by 2.24 eV. In a growth in which the host is poorest in Ti, the Cu prefers the site of Al to that of Ti by 1.27 eV. In a growth in which the host is poorest in N, the Cu prefers the site of Al to that of Ti by 2.18 eV. At saturation the heat on Al is 0.51 eV, with chemical potentials, counted from the elements at 0 K, of −0.16 eV for Cu and −0.78 eV for Al, in equilibrium with solid Ti₆N₅ from Alexandria, solid Ti₂N from the Materials Project and solid Ti₃CuAl₂N (structure by analogy). That heat depends on how stable solid Ti₆N₅ and solid Ti₃CuAl₂N really are, for which only a predicted structure was used. The higher that is, the less dissolves.", "Relaxing moves the nearest atoms: 6 Ti by 0.01 Å outwards on average; 6 Al by 0.07 Å inwards on average. By the cell's stress and the host's bulk modulus, each atom of Cu would shrink the crystal by 1.1 Å³, or 9% of a mean atom's volume. The Cu has next to no moment."]}, "run_times": {"this_property": ["Choice of a supercell: 2 s on 16 vCPUs (Intel Xeon).", "r²SCAN single point, 3 runs (8 atoms, 2,160 k-points): 15 to 16 s each on 4 vCPUs, summing to 46 s.", "r²SCAN single point, 6 runs (96 atoms): from 53 s (18 k-points, spin-polarised) to 3.6 min (180 k-points) on 16 vCPUs (AMD EPYC), summing to 11 min.", "r²SCAN relaxation in a fixed cell, 6 runs (96 atoms, 18 k-points): from 41 s (5 steps) to 88 s (7 steps) on 16 vCPUs (AMD EPYC), summing to 6.6 min.", "Together these used 4.9 vCPU-hours.", "Its runs, timed or not, include those on the perfect crystal, but not any shared ones behind its elements' energies and its competing phases."]}}